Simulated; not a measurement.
{"formula": "C22H38N2O6S2", "space_group": "P-1", "property": "effective masses", "method": {"name": "r²SCAN+rVV10 without spin–orbit coupling or phonons, as the bare bands' conductivity masses, averaged over each edge's carriers at 300 K", "program": "The DFT code and BoltzTraP2 26.3.1"}, "notes": ["A carrier's mass is the harmonic mean over directions.", "The distance to the next band is the least at one k-point, among the states within 0.1 eV of the edge.", "A density-of-states mass gives the effective density of states at 300 K, and can lie under the conductivity mass where a band isn't parabolic.", "Values are capped at 50 mₑ. A heavier mass is only rough, and the interpolation's noise can make it far too light.", "Coordinates of k are in the reciprocal axes of the conventional cell.", "The remaining notes are on the crystal's structure and ground state.", "In a crystal of molecules, the gap in r²SCAN+rVV10 was typically 35 to 45% narrower than by G₀W₀ in our tests."], "values": {"electron_mass_mₑ": 12, "electron_masses_by_direction_mₑ": {"at 5° from a": 5.1, "at 17° from the normal to the ac plane": 19, "normal to the ab plane": "over 50"}, "electron_density_of_states_mass_mₑ": 8.6, "effective_density_of_conduction_states_at_300_K_per_cm3": 6.3e+20, "conduction_bottom_at": "zone-boundary point k = (0.5, 0.5, 0)", "distance_to_the_next_conduction_band_eV": 0.88, "hole_mass_mₑ": 25, "hole_masses_by_direction_mₑ": {"along a": 8.6, "at 2° from c": "over 50", "normal to the ac plane": "over 50"}, "hole_density_of_states_mass_mₑ": 15, "effective_density_of_valence_states_at_300_K_per_cm3": 1.4e+21, "valence_top_at": "zone-boundary point k = (0, 0.5, 0.5)", "distance_to_the_next_valence_band_eV": 0.55}, "structure": {"cell": {"a": 7.806, "b": 8.777, "c": 9.349, "alpha": 73.85, "beta": 87.59, "gamma": 74.75}, "sites": [["C", "2i", 0.0379, 0.2144, 0.2643], ["C", "2i", 0.0866, 0.9652, 0.5354], ["C", "2i", 0.1049, 0.8403, 0.6734], ["C", "2i", 0.1231, 0.8597, 0.1526], ["C", "2i", 0.1558, 0.5623, 0.2841], ["C", "2i", 0.207, 0.1458, 0.335], ["C", "2i", 0.2311, 0.0234, 0.4666], ["C", "2i", 0.2401, 0.7048, 0.2551], ["C", "2i", 0.3232, 0.2466, 0.9269], ["C", "2i", 0.3671, 0.3053, 0.6508], ["C", "2i", 0.4565, 0.2406, 0.8045], ["H", "2i", 0.0192, 0.3082, 0.1584], ["H", "2i", -0.0021, 0.897, 0.2058], ["H", "2i", 0.0284, 0.5934, 0.336], ["H", "2i", 0.0944, 0.8366, 0.0485], ["H", "2i", 0.1314, 0.539, 0.1788], ["H", "2i", 0.1841, 0.962, 0.1268], ["H", "2i", 0.2354, 0.1711, 0.9182], ["H", "2i", 0.2396, 0.4502, 0.3568], ["H", "2i", 0.2441, 0.3726, 0.9149], ["H", "2i", 0.2693, 0.7257, 0.3604], ["H", "2i", 0.2851, 0.4313, 0.6345], ["H", "2i", 0.3198, 0.1886, 0.2854], ["H", "2i", 0.2823, 0.2274, 0.6414], ["H", "2i", 0.3621, 0.9703, 0.5192], ["H", "2i", 0.39, 0.1978, 0.0366], ["H", "2i", 0.3902, 0.6664, 0.0751], ["H", "2i", 0.4617, 0.3036, 0.5616], ["H", "2i", 0.4781, 0.5355, 0.2346], ["H", "2i", 0.463, 0.8855, 0.1792], ["O", "2i", 0.2856, 0.642, 0.9119], ["O", "2i", 0.3588, 0.9022, 0.7984], ["O", "2i", 0.4372, 0.6803, 0.6777], ["N", "2i", 0.4169, 0.6588, 0.1849], ["S", "2i", 0.3127, 0.761, 0.7735]], "relaxed_in": "r²SCAN+rVV10", "starting_structure": "a measured one from the Crystallography Open Database"}, "ground_state": {"method": "r²SCAN+rVV10", "program": "dft", "energy_above_hull_meV_per_atom": 108, "magnetic_order": "none"}, "notes_on_the_results": {"notes": ["Electrons, whose edge lies at the zone-boundary point k = (0.5, 0.5, 0): 5.12 mₑ at 5° from a, 19.0 at 17° from the normal to the ac plane and 580 normal to the ab plane, with a harmonic mean of 12.0. Their density-of-states mass, with all bands and valleys, is 8.55 mₑ. At the edge's own wavevector, the next band lies 0.99 eV higher. Among the states within 0.1 eV of the edge, that vertical distance falls to about 0.88 eV.", "Holes, whose edge lies at the zone-boundary point k = (0, 0.5, 0.5): 8.56 mₑ along a, 680 at 2° from c and 5100 normal to the ac plane, with a harmonic mean of 25.3. Their density-of-states mass, with all bands and valleys, is 14.6 mₑ. At the edge's own wavevector, the next band lies 0.65 eV lower. Among the states within 0.1 eV of the edge, that vertical distance falls to about 0.55 eV.", "The remaining notes are on the crystal's structure and ground state.", "Its volume ends 7% smaller than in the measured structure from which it began. The calculation leaves out thermal and zero-point expansion."], "on_the_method": {"known_error": "We have no test on crystals of molecules or on bands as narrow as its electrons' and holes', whose masses depend strongly on the functional, and whose real carriers often hop as small polarons."}}, "run_times": {"this_property": ["r²SCAN+rVV10 single point with band energies, 5 runs (70 atoms, 18 k-points): from 7 s (bands at 1 k-point) to 2.1 min (bands at 320 k-points) on 16 vCPUs, summing to 3.8 min.", "BoltzTraP2, band interpolation and Boltzmann transport (70 atoms, 2 bands, 141 irreducible k-points): 3 s on 4 vCPUs (AMD EPYC).", "Together these used 60 vCPU-minutes."]}}